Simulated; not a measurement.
{"formula": "MgAg2In2", "space_group": "Pmmn", "property": "Bader charges", "method": {"name": "r²SCAN, with Bader's analysis of the density", "program": "our DFT code", "known_error": "In our tests on over 100 crystals, our DFT code's and VASP's mean charges of an element differed by 0.01 e in the median, and by about 0.3 e at most, in perchlorates, where our DFT code's match a calculation with all the electrons."}, "notes": ["Sites are numbered by element in the order of the structure's list, and are given only where an element's atoms differ by 0.05 e or more.", "A Bader charge is not an oxidation state: in a salt it's usually smaller, and in an alloy it also counts how the atoms share the space.", "Our own script averages the atoms' charges, and gives any maximum of the density on a bond between two like atoms of a non-metal or metalloid to those atoms.", "Electrons between the atoms, as in an electride, count as an atom's unless the density has a maximum there."], "structure": {"origin_choice": 2, "cell": {"a": 4.691, "b": 4.686, "c": 9.747}, "sites": [["Mg", "2a", 0.25, 0.25, 0.1744], ["Ag", "2b", 0.25, 0.75, 0.002], ["Ag", "2b", 0.25, 0.75, 0.3332], ["In", "2a", 0.25, 0.25, 0.5003], ["In", "2a", 0.25, 0.25, 0.8255]], "relaxed_in": "r²SCAN", "starting_structure": "a calculated one from the Alexandria database"}, "values": {"mean_charges_e": {"Mg": 1.56, "Ag": -0.9, "In": 0.12}, "charges_of_unlike_sites_e": {"In1": 0.19, "In2": 0.05}, "mean_basin_volumes_Å3": {"Mg": 7.0, "Ag": 25.1, "In": 25.0}}, "ground_state": {"method": "r²SCAN", "program": "our DFT code", "energy_above_hull_meV_per_atom": 1, "magnetic_order": "none"}, "run_times": {"this_property": ["Our DFT code, r²SCAN single point with Bader charges (10 atoms, 432 k-points): 40 s on 4 vCPUs (AMD EPYC)."]}}